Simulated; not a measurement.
{"formula": "Cu2CdSnS4", "space_group": "I-42m", "property": "core-level shift in X-ray photoemission", "of": {"line": "Cd 3d", "reference": "cadmium, in space group 194"}, "method": {"name": "r²SCAN without spin–orbit coupling, with a core electron taken out of one atom in a supercell of 64 atoms, and the valence electrons relaxed (ΔSCF). Our own script subtracts the reference crystal's result", "program": "VASP 6.6.1, with our DFT code and pydefect 0.10.1 for a charged supercell's images", "known_error": "In our tests on 31 lines of mostly covalent crystals with a gap and no oxygen or halogen, it missed the measured shifts by 0.3 eV on average, usually too high, and by about 0.9 in diamond, AlN and ZnS, while in ionic oxides most shifts were about 1 eV too high."}, "notes": ["The hole leaves the supercell charged. The screening part includes a correction of +0.19 eV for its periodic images, with the electrons' permittivity of 9.4 to 10.9 that our DFT code gives in r²SCAN.", "Counted from the valence band's top, as the known error's measurements of such crystals are too, a shift tells as much of that top as of the atom's charge. Counted from the Fermi level, as most spectra are, the line would lie higher by up to that top's real distance from the conduction band. The top is r²SCAN's, whose error differs between kinds of state, so a small shift between two crystals with unlike tops may be the functional's.", "A positive shift is a higher binding energy than the reference's. The initial-state part is from the level's depth in the ground state, and the screening part is positive where the hole is screened less well than in the reference. Satellites, vibrations and surfaces are left out.", "The level's depth is from the crystal's own cell, and the screening part from two runs of the supercell with the same settings, with the hole and without. There the hole's atom is a species of its own, and the others may have softer PAW files.", "The reference was calculated at its measured structure.", "The remaining notes are on the crystal's structure and ground state.", "r²SCAN puts Cu's and Ag's filled d levels too high, so such a compound's gap is typically 0.6 to 1.1 eV too narrow, and can close."], "structure": {"cell": {"a": 5.582, "c": 10.882}, "sites": [["Cu", "4d", 0, 0.5, 0.25], ["Cd", "2a", 0, 0, 0], ["Sn", "2b", 0, 0, 0.5], ["S", "8i", 0.2416, 0.2416, 0.3603]], "relaxed_in": "r²SCAN", "starting_structure": "a calculated one from the Materials Project"}, "values": {"binding_energy_from_the_valence_band_top_eV": 405.14, "binding_energy_shift_eV": -0.06, "initial_state_part_eV": -0.94, "screening_part_eV": 0.88, "counted_from": "the valence band's top", "reference_counted_from": "the Fermi level"}, "ground_state": {"method": "r²SCAN", "program": "our DFT code", "energy_above_hull_meV_per_atom": 6, "magnetic_order": "none"}, "run_times": {"this_property": ["Our DFT code, r²SCAN DFPT permittivity and Born charges with their ground state (8 atoms, 200 k-points, 10×10×10 k-mesh for the density and further k-points of its own for the field's response): 50 s on 16 vCPUs (AMD EPYC).", "pydefect, image-charge correction: 2 s on 4 vCPUs (AMD EPYC).", "Its runs, timed or not, include those on its reference."]}}